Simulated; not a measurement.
{"formula": "Cs2KInAs2", "space_group": "Ibam", "property": "spin–orbit splittings at the band edges", "method": {"name": "r²SCAN with spin–orbit coupling", "program": "dft", "known_error": "In our tests on 11 semiconductors with no atom heavier than tellurium, r²SCAN's split-off energies were typically 5% under the measured ones (in Carrier and Wei, arXiv:cond-mat/0403409), while its gaps are usually too narrow, and its spin splittings have had only one test against measurement (Sakano et al., arXiv:1205.3005)."}, "notes": ["The bands, and so the gap, were made self-consistent with spin–orbit coupling, with no atom moved.", "The crystal has an inversion, which with time reversal keeps every level twofold, so no band's spins are split.", "Coordinates of k are in the reciprocal axes of the conventional cell.", "The remaining notes are on the crystal's structure and ground state.", "The gap in r²SCAN+rVV10 is typically 20 to 30% too narrow, by our tests."], "structure": {"cell": {"a": 7.565, "b": 16.085, "c": 7.07}, "sites": [["Cs", "8j", 0.2511, 0.3241, 0], ["K", "4a", 0, 0, 0.25], ["In", "4b", 0.5, 0, 0.25], ["As", "8j", 0.193, 0.5928, 0]], "relaxed_in": "r²SCAN+rVV10", "starting_structure": "a calculated one from the Open Quantum Materials Database"}, "values": {"r²SCAN_gap_without_the_coupling_eV": 1.2, "r²SCAN_gap_with_the_coupling_eV": 1.18, "valence_top_at": "near k = (0, 0.67, 0)", "conduction_bottom_at": "Γ", "valence_spin_splitting_meV": 0, "valence_spin_splitting_coefficient_α_eV_Å": 0, "conduction_spin_splitting_meV": 0, "conduction_spin_splitting_coefficient_α_eV_Å": 0}, "ground_state": {"method": "r²SCAN+rVV10", "program": "dft", "energy_above_hull_meV_per_atom": 0, "magnetic_order": "none"}, "notes_on_the_results": {"notes": ["Without the coupling, neither edge is a threefold level that lies clear of the other bands, so no split-off energy is given."]}, "run_times": {"this_property": ["r²SCAN single point, 2 runs (12 atoms): 12 s (24 k-points) and 24 s (96 k-points) on 4 vCPUs (Intel Xeon).", "r²SCAN single point with band energies, 2 runs (12 atoms, 24 k-points): 19 s (bands at 20 k-points) and 26 s (bands at 30 k-points) on 4 vCPUs (Intel Xeon).", "r²SCAN+SOC single point with band energies (12 atoms, 24 k-points, with a search for the band edges over many further k-points): 26 s on 16 vCPUs (Intel Xeon).", "Together these used 12 vCPU-minutes."]}}